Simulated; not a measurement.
{"formula": "La3RhNTe", "space_group": "P2_1/m", "property": "orbital make-up of the electronic states", "method": {"name": "r²SCAN+rVV10, with Löwdin's projections of the states", "program": "our DFT code", "known_error": "In our tests on 61 crystals, our DFT code and VASP agreed within 0.05 eV on a centre and 1 point on a share nine times in ten, but another choice of orbitals often changes a share by 10 to 60% of itself, and typically moves a centre by 0.1 eV, or by 0.3 for an early metal's d and 0.7 for a metal's p."}, "notes": ["Our DFT code projects the states on free atoms' orbitals, made orthogonal by Löwdin's method, and our own script averages over energy, so counts and shares are approximate.", "A shell's centre is the mean energy of the middle 80% of its filled states, over all its element's atoms, and its marks are the means around their 10% and 90% points. Its count includes its share of the bonds, so a formally empty shell has one too.", "What a shell has below the lowest energy that is counted, as in the 2s bands of N, O and F, is left out, so its count can be short.", "Energies are from the Fermi level, and states are counted down to −12 eV, or −17 for Te 5s. A shell may have gaps between its marks, so its centre is a mean and needn't be a level. Weight in a distant band can pull a mark far out, and the centre too.", "Densities of states are of both spins, and are converged to about 5%, except beside narrow peaks and in dips. Those at the Fermi level are averaged over about 0.1 eV, so beside a steep edge they take in its tail.", "The rest of the states lies in shells that aren't named, such as most elements' outer s, or in no orbital, as between the atoms. Most metals' empty p shells aren't projected on, so their neighbours' counts and shares take in part of that weight.", "The d shell of La is wide enough to take in part of the neighbours' states, so its weight in the filled states and at the Fermi level can be too high.", "The f shell of La is empty in the free atom, so its count is mixed in from other states, and its weight in the filled states and at the Fermi level depends much on the projection.", "These states are calculated without spin–orbit coupling, which would split Te 5p."], "values": {"filled_shells": {"La 5d": {"electrons_per_atom": 1.8, "centre_eV": -2.65, "lower_mark_eV": -5.2, "upper_mark_eV": -0.7}, "La 4f": {"electrons_per_atom": 0.2, "centre_eV": -2.24, "lower_mark_eV": -3.3, "upper_mark_eV": -1.2}, "Rh 4d": {"electrons_per_atom": 8.4, "centre_eV": -2.42, "lower_mark_eV": -3.2, "upper_mark_eV": -1.9}, "N 2p": {"electrons_per_atom": 3.8, "centre_eV": -2.57, "lower_mark_eV": -3.5, "upper_mark_eV": -1.7}, "Te 5s": {"electrons_per_atom": 1.7, "centre_eV": -11.46, "lower_mark_eV": -11.7, "upper_mark_eV": -11.1}, "Te 5p": {"electrons_per_atom": 4.6, "centre_eV": -3.16, "lower_mark_eV": -4.0, "upper_mark_eV": -1.8}}, "states_at_the_fermi_level_per_eV_per_atom": 0.5, "mean_states_per_eV_per_atom_in_ranges_from_the_fermi_level": {"−1.5 to 0 eV": 0.24, "−0.3 to 0 eV": 0.39, "0 to 0.3 eV": 0.48, "0 to 1.5 eV": 0.69}, "shares_at_the_fermi_level_percent": {"La 5d": 64, "La 4f": 4, "Te 5p": 4, "Rh 4d": 3, "N 2p": 3, "the rest": 23}, "states_at_the_fermi_level_per_eV_per_atom_of_its_element": {"La 5d": 0.64, "La 4f": 0.043, "Rh 4d": 0.097, "N 2p": 0.077, "Te 5s": 0.009, "Te 5p": 0.11}}, "structure": {"cell": {"a": 9.191, "b": 4.201, "c": 9.584, "beta": 103.99}, "sites": [["La", "2e", 0.0668, 0.25, 0.3546], ["La", "2e", 0.3346, 0.25, 0.9796], ["La", "2e", 0.6237, 0.25, 0.345], ["Rh", "2e", 0.1522, 0.25, 0.6424], ["N", "2e", 0.5854, 0.25, 0.1047], ["Te", "2e", 0.6798, 0.25, 0.7251]], "relaxed_in": "r²SCAN+rVV10", "starting_structure": "a calculated one from the Alexandria database"}, "ground_state": {"method": "r²SCAN+rVV10", "program": "our DFT code", "energy_above_hull_meV_per_atom": 112, "magnetic_order": "none"}, "notes_on_the_results": {"notes": ["Within 1.5 eV of the Fermi level the density of states, per eV and atom and averaged over about 0.1 eV, is highest (1.24) at +1.35 eV. Unaveraged, it is under 0.002, as in a gap or a very light band, from about −1.18 to −0.73 eV."]}, "run_times": {"this_property": ["Our DFT code, r²SCAN+rVV10 single point with density of states (12 atoms, 144 k-points, 896-point k-mesh for the density of states): 67 s on 16 vCPUs (AMD EPYC)."]}}